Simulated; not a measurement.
{"formula": "BaTe", "space_group": "Fm-3m", "property": "relaxed structure and ground state", "method": {"name": "r²SCAN+rVV10", "program": "dft", "spin_orbit_shift_from": {"band gap": "r²SCAN+rVV10+SOC", "formation energy": "r²SCAN+rVV10+SOC"}, "in_general": "The crystal is relaxed with density functional theory in a plane-wave PAW code, using r²SCAN+rVV10, with spin. That is r²SCAN, a meta-GGA functional, with the nonlocal rVV10 term for dispersion forces. DFT starts from a learned potential's guess (PET-MAD or PET-OMat) where that lies near the starting structure, and from the starting structure too where the guess goes far. A few collinear magnetic orders are tried wherever a moment survives, and the relaxation keeps the starting symmetry unless such an order lowers it. All this is at 0 K, for perfectly ordered crystals, without zero-point energy, spin–orbit coupling or a Hubbard U."}, "structure": {"cell": {"a": 7.016}, "sites": [["Ba", "4a", 0, 0, 0], ["Te", "4b", 0.5, 0.5, 0.5]], "relaxed_in": "r²SCAN+rVV10", "starting_structure": "a measured one from the Crystallography Open Database", "before_relaxation": {"space_group": "Fm-3m", "cell": {"a": 6.986}, "sites": [["Ba", "4a", 0, 0, 0], ["Te", "4b", 0.5, 0.5, 0.5]]}}, "values": {"volume_Å3_per_atom": 43.16, "density_g_per_cm3": 5.1, "formation_energy_eV_per_atom": -2.114, "cohesive_energy_eV_per_atom": 4.48, "band_gap_eV": 1.91, "least_direct_gap_eV": 2.28, "formation_energy_with_spin_orbit_eV_per_atom": -2.107, "band_gap_with_spin_orbit_eV": 1.65, "magnetic_order": "none"}, "measured": ["Measured at an unlisted temperature: a = 6.986 Å (Wyckoff, Crystal Structures, volume 1, 1963; COD 9008602). The relaxed volume is 1.3% larger."], "notes_on_the_results": {"notes": ["Relaxed BaTe: space group Fm-3m, 2 atoms in the primitive cell, 43.16 Å³ per atom, 5.10 g/cm³", "Neighbours: Ba has 6 Te at 3.51 Å [BaTe₆ octahedron]. Te has 6 Ba at 3.51 Å.", "Formation energy: −2.114 eV per atom, from bcc Ba (space group Im-3m) and trigonal Te (space group P3_121).", "Magnetism: no moments survive from a start with parallel spins.", "Band gap (r²SCAN+rVV10): 1.91 eV, indirect, from Γ to X. The least direct gap is 2.28 eV, at X.", "Band gap in r²SCAN+rVV10, with spin–orbit coupling: 1.65 eV, against 1.91 eV without it. With it the least direct gap is 2.00 eV.", "In r²SCAN+rVV10 the coupling raises the formation energy by 0.007 eV per atom, to −2.107."]}, "run_times": {"this_calculation": ["r²SCAN+rVV10 single point, 2 runs (2 atoms): 7 s (5×5×5 k-mesh, spin-polarised) and 7 s (4×4×4 k-mesh) on 4 vCPUs (Intel Xeon).", "r²SCAN+rVV10 relaxation, 2 runs (2 atoms): 9 s (5×5×5 k-mesh, 4 steps) and 10 s (432 k-points, 3 steps) on 4 vCPUs (Intel Xeon).", "r²SCAN+rVV10 single point with band energies, 3 runs (2 atoms, 5×5×5 k-mesh): from 2 s (bands at 12 k-points) to 5 s (bands at 47 k-points) on 4 vCPUs, summing to 9 s.", "r²SCAN+rVV10+SOC single point with band energies, 2 runs (2 atoms, 4×4×4 k-mesh): 15 s (bands at 8 k-points) and 30 s (with a search for the band edges over many further k-points) on 4 vCPUs (Intel Xeon).", "Together these used 5.8 vCPU-minutes."]}}